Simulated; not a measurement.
{"formula": "BaBi15Ti12O48", "space_group": "P1", "property": "electric field gradients and quadrupole couplings", "method": {"name": "r²SCAN", "program": "dft", "known_error": "In our tests on 74 crystals, none a known magnet or with a U, 83 quadrupole couplings lay typically 10% from the measured ones, but small ones can be far off, and in four salts with nearly degenerate d orbitals Fe's Mössbauer splittings were mostly 1.6 to 3 times too large."}, "notes": ["The gradients are for atoms at rest. Vzz is the tensor's principal value of largest size. A coupling is the size of eQVzz/h, for the isotope's tabulated quadrupole moment Q (Stone, IAEA, INDC(NDS)-0833, 2021, and for Bi arXiv:2503.19488). A site's number counts its element's sites in the structure's order. The gradients are calculated with harder PAW data than usual, which can change the gradients at elements other than Bi by about a tenth.", "Spin–orbit coupling is left out, which can move the gradients at and beside Bi. In our tests it moved some heavy elements' by next to nothing, and Bi's in Bi₂Se₃ by over half.", "The gradients are those of the magnetic state, whose order, uneven filling of the orbitals or slight distortion can give a site a gradient or an asymmetry that the structure's symmetry forbids. Where it makes a site's atoms differ, the largest is given. An NQR line leaves out the hyperfine field of that order, which would split it.", "The remaining notes are on the crystal's structure and ground state.", "r²SCAN can choose the wrong magnetic order, or give one to a crystal that really has none."], "caution": "Some of these results are doubtful; see the notes after them.", "values": {"sites": {"Ba": {"Vzz_1e21_V_per_m2": -5.97, "asymmetry": 0.54, "isotope": "137Ba", "quadrupole_coupling_size_MHz": 34.1, "highest_NQR_line_MHz": 17.8}, "Bi1": {"Vzz_1e21_V_per_m2": -22.0, "asymmetry": 0.67, "Vzz_axis": "towards a neighbouring O", "isotope": "209Bi", "quadrupole_coupling_size_MHz": 224, "highest_NQR_line_MHz": 36.0}, "Bi2": {"Vzz_1e21_V_per_m2": 17.5, "asymmetry": 0.84, "Vzz_axis": "at 83° to its shortest bond (to O)", "isotope": "209Bi", "quadrupole_coupling_size_MHz": 178, "highest_NQR_line_MHz": 27.9}, "Bi3": {"Vzz_1e21_V_per_m2": -37.6, "asymmetry": 0.33, "Vzz_axis": "at 15° to its shortest bond (to O)", "isotope": "209Bi", "quadrupole_coupling_size_MHz": 383, "highest_NQR_line_MHz": 63.3}, "Bi4": {"Vzz_1e21_V_per_m2": -37.6, "asymmetry": 0.38, "Vzz_axis": "towards a neighbouring O", "isotope": "209Bi", "quadrupole_coupling_size_MHz": 384, "highest_NQR_line_MHz": 63.3}, "Bi5": {"Vzz_1e21_V_per_m2": -38.4, "asymmetry": 0.43, "Vzz_axis": "at 30° to its shortest bond (to O)", "isotope": "209Bi", "quadrupole_coupling_size_MHz": 392, "highest_NQR_line_MHz": 64.3}, "Bi6": {"Vzz_1e21_V_per_m2": -39.7, "asymmetry": 0.46, "Vzz_axis": "at 31° to its shortest bond (to O)", "isotope": "209Bi", "quadrupole_coupling_size_MHz": 405, "highest_NQR_line_MHz": 66.3}, "Bi7": {"Vzz_1e21_V_per_m2": -37.5, "asymmetry": 0.57, "Vzz_axis": "at 20° to its shortest bond (to O)", "isotope": "209Bi", "quadrupole_coupling_size_MHz": 383, "highest_NQR_line_MHz": 62.1}, "Bi8": {"Vzz_1e21_V_per_m2": -34.5, "asymmetry": 0.5, "Vzz_axis": "at 31° to its shortest bond (to O)", "isotope": "209Bi", "quadrupole_coupling_size_MHz": 352, "highest_NQR_line_MHz": 57.5}, "Bi9": {"Vzz_1e21_V_per_m2": -11.2, "asymmetry": 0.92, "Vzz_axis": "towards a neighbouring O", "isotope": "209Bi", "quadrupole_coupling_size_MHz": 114, "highest_NQR_line_MHz": 17.6}, "Bi10": {"Vzz_1e21_V_per_m2": -19.0, "asymmetry": 0.73, "Vzz_axis": "towards a neighbouring O", "isotope": "209Bi", "quadrupole_coupling_size_MHz": 194, "highest_NQR_line_MHz": 30.9}, "Bi11": {"Vzz_1e21_V_per_m2": -37.6, "asymmetry": 0.32, "Vzz_axis": "at 13° to its shortest bond (to O)", "isotope": "209Bi", "quadrupole_coupling_size_MHz": 384, "highest_NQR_line_MHz": 63.5}, "Bi12": {"Vzz_1e21_V_per_m2": -37.6, "asymmetry": 0.38, "Vzz_axis": "at 13° to its shortest bond (to O)", "isotope": "209Bi", "quadrupole_coupling_size_MHz": 384, "highest_NQR_line_MHz": 63.2}, "Bi13": {"Vzz_1e21_V_per_m2": -39.2, "asymmetry": 0.44, "Vzz_axis": "at 32° to its shortest bond (to O)", "isotope": "209Bi", "quadrupole_coupling_size_MHz": 400, "highest_NQR_line_MHz": 65.6}, "Bi14": {"Vzz_1e21_V_per_m2": -40.2, "asymmetry": 0.44, "Vzz_axis": "at 30° to its shortest bond (to O)", "isotope": "209Bi", "quadrupole_coupling_size_MHz": 410, "highest_NQR_line_MHz": 67.3}, "Bi15": {"Vzz_1e21_V_per_m2": -30.2, "asymmetry": 0.49, "Vzz_axis": "at 31° to its shortest bond (to O)", "isotope": "209Bi", "quadrupole_coupling_size_MHz": 308, "highest_NQR_line_MHz": 50.3}, "Ti1": {"Vzz_1e21_V_per_m2": 2.4, "asymmetry": 0.8, "isotope": "49Ti", "quadrupole_coupling_size_MHz": 14.3, "highest_NQR_line_MHz": 2.86}, "Ti2": {"Vzz_1e21_V_per_m2": 2.76, "asymmetry": 0.81, "isotope": "49Ti", "quadrupole_coupling_size_MHz": 16.5, "highest_NQR_line_MHz": 3.29}, "Ti3": {"Vzz_1e21_V_per_m2": 2.41, "asymmetry": 0.21, "isotope": "49Ti", "quadrupole_coupling_size_MHz": 14.4, "highest_NQR_line_MHz": 3.07}, "Ti4": {"Vzz_1e21_V_per_m2": 3.2, "asymmetry": 0.67, "isotope": "49Ti", "quadrupole_coupling_size_MHz": 19.1, "highest_NQR_line_MHz": 3.9}, "Ti5": {"Vzz_1e21_V_per_m2": 1.79, "asymmetry": 0.41, "isotope": "49Ti", "quadrupole_coupling_size_MHz": 10.7, "highest_NQR_line_MHz": 2.25}, "Ti6": {"Vzz_1e21_V_per_m2": 1.78, "asymmetry": 0.91, "isotope": "49Ti", "quadrupole_coupling_size_MHz": 10.6, "highest_NQR_line_MHz": 2.07}, "Ti7": {"Vzz_1e21_V_per_m2": 1.89, "asymmetry": 0.42, "isotope": "49Ti", "quadrupole_coupling_size_MHz": 11.3, "highest_NQR_line_MHz": 2.38}, "Ti8": {"Vzz_1e21_V_per_m2": 2.44, "asymmetry": 0.24, "isotope": "49Ti", "quadrupole_coupling_size_MHz": 14.6, "highest_NQR_line_MHz": 3.1}, "Ti9": {"Vzz_1e21_V_per_m2": 3.25, "asymmetry": 0.74, "isotope": "49Ti", "quadrupole_coupling_size_MHz": 19.4, "highest_NQR_line_MHz": 3.91}, "Ti10": {"Vzz_1e21_V_per_m2": 2.15, "asymmetry": 0.93, "isotope": "49Ti", "quadrupole_coupling_size_MHz": 12.9, "highest_NQR_line_MHz": 2.5}, "Ti11": {"Vzz_1e21_V_per_m2": 2.11, "asymmetry": 0.75, "isotope": "49Ti", "quadrupole_coupling_size_MHz": 12.6, "highest_NQR_line_MHz": 2.55}, "Ti12": {"Vzz_1e21_V_per_m2": -2.3, "asymmetry": 0.93, "isotope": "49Ti", "quadrupole_coupling_size_MHz": 13.7, "highest_NQR_line_MHz": 2.67}, "O1": {"Vzz_1e21_V_per_m2": -2.11, "asymmetry": 0.2, "isotope": "17O", "quadrupole_coupling_size_MHz": 1.31, "highest_NQR_line_MHz": 0.389}, "O2": {"Vzz_1e21_V_per_m2": -2.76, "asymmetry": 0.24, "isotope": "17O", "quadrupole_coupling_size_MHz": 1.71, "highest_NQR_line_MHz": 0.507}, "O3": {"Vzz_1e21_V_per_m2": -2.23, "asymmetry": 0.98, "isotope": "17O", "quadrupole_coupling_size_MHz": 1.38, "highest_NQR_line_MHz": 0.367}, "O4": {"Vzz_1e21_V_per_m2": -4.26, "asymmetry": 0.48, "isotope": "17O", "quadrupole_coupling_size_MHz": 2.64, "highest_NQR_line_MHz": 0.76}, "O5": {"Vzz_1e21_V_per_m2": -2.4, "asymmetry": 0.95, "isotope": "17O", "quadrupole_coupling_size_MHz": 1.48, "highest_NQR_line_MHz": 0.395}, "O6": {"Vzz_1e21_V_per_m2": -4.0, "asymmetry": 0.52, "isotope": "17O", "quadrupole_coupling_size_MHz": 2.48, "highest_NQR_line_MHz": 0.709}, "O7": {"Vzz_1e21_V_per_m2": 3.07, "asymmetry": 0.5, "isotope": "17O", "quadrupole_coupling_size_MHz": 1.9, "highest_NQR_line_MHz": 0.545}, "O8": {"Vzz_1e21_V_per_m2": 3.93, "asymmetry": 0.64, "isotope": "17O", "quadrupole_coupling_size_MHz": 2.43, "highest_NQR_line_MHz": 0.683}, "O9": {"Vzz_1e21_V_per_m2": 5.1, "asymmetry": 0.26, "isotope": "17O", "quadrupole_coupling_size_MHz": 3.16, "highest_NQR_line_MHz": 0.935}, "O10": {"Vzz_1e21_V_per_m2": 2.26, "asymmetry": 0.86, "isotope": "17O", "quadrupole_coupling_size_MHz": 1.4, "highest_NQR_line_MHz": 0.378}, "O11": {"Vzz_1e21_V_per_m2": -3.98, "asymmetry": 0.15, "isotope": "17O", "quadrupole_coupling_size_MHz": 2.46, "highest_NQR_line_MHz": 0.735}, "O12": {"Vzz_1e21_V_per_m2": -1.87, "asymmetry": 0.12, "isotope": "17O", "quadrupole_coupling_size_MHz": 1.16, "highest_NQR_line_MHz": 0.346}, "O13": {"Vzz_1e21_V_per_m2": -4.82, "asymmetry": 0.37, "isotope": "17O", "quadrupole_coupling_size_MHz": 2.98, "highest_NQR_line_MHz": 0.872}, "O14": {"Vzz_1e21_V_per_m2": -3.76, "asymmetry": 0.71, "isotope": "17O", "quadrupole_coupling_size_MHz": 2.33, "highest_NQR_line_MHz": 0.646}, "O15": {"Vzz_1e21_V_per_m2": -2.69, "asymmetry": 0.67, "isotope": "17O", "quadrupole_coupling_size_MHz": 1.67, "highest_NQR_line_MHz": 0.466}, "O16": {"Vzz_1e21_V_per_m2": -2.57, "asymmetry": 0.86, "isotope": "17O", "quadrupole_coupling_size_MHz": 1.59, "highest_NQR_line_MHz": 0.43}, "O17": {"Vzz_1e21_V_per_m2": -1.39, "asymmetry": 0.63, "isotope": "17O", "quadrupole_coupling_size_MHz": 0.86, "highest_NQR_line_MHz": 0.242}, "O18": {"Vzz_1e21_V_per_m2": 2.95, "asymmetry": 0.3, "isotope": "17O", "quadrupole_coupling_size_MHz": 1.83, "highest_NQR_line_MHz": 0.539}, "O19": {"Vzz_1e21_V_per_m2": -1.68, "asymmetry": 0.45, "isotope": "17O", "quadrupole_coupling_size_MHz": 1.04, "highest_NQR_line_MHz": 0.302}, "O20": {"Vzz_1e21_V_per_m2": -1.9, "asymmetry": 0.22, "isotope": "17O", "quadrupole_coupling_size_MHz": 1.17, "highest_NQR_line_MHz": 0.349}, "O21": {"Vzz_1e21_V_per_m2": -1.97, "asymmetry": 0.08, "isotope": "17O", "quadrupole_coupling_size_MHz": 1.22, "highest_NQR_line_MHz": 0.365}, "O22": {"Vzz_1e21_V_per_m2": -1.51, "asymmetry": 0.42, "isotope": "17O", "quadrupole_coupling_size_MHz": 0.936, "highest_NQR_line_MHz": 0.272}, "O23": {"Vzz_1e21_V_per_m2": -1.71, "asymmetry": 0.59, "isotope": "17O", "quadrupole_coupling_size_MHz": 1.06, "highest_NQR_line_MHz": 0.3}, "O24": {"Vzz_1e21_V_per_m2": 3.83, "asymmetry": 0.59, "isotope": "17O", "quadrupole_coupling_size_MHz": 2.37, "highest_NQR_line_MHz": 0.671}, "O25": {"Vzz_1e21_V_per_m2": -2.24, "asymmetry": 0.16, "isotope": "17O", "quadrupole_coupling_size_MHz": 1.39, "highest_NQR_line_MHz": 0.414}, "O26": {"Vzz_1e21_V_per_m2": -2.36, "asymmetry": 0.41, "isotope": "17O", "quadrupole_coupling_size_MHz": 1.46, "highest_NQR_line_MHz": 0.425}, "O27": {"Vzz_1e21_V_per_m2": 3.26, "asymmetry": 0.41, "isotope": "17O", "quadrupole_coupling_size_MHz": 2.02, "highest_NQR_line_MHz": 0.587}, "O28": {"Vzz_1e21_V_per_m2": -2.39, "asymmetry": 0.89, "isotope": "17O", "quadrupole_coupling_size_MHz": 1.48, "highest_NQR_line_MHz": 0.399}, "O29": {"Vzz_1e21_V_per_m2": 2.24, "asymmetry": 0.98, "isotope": "17O", "quadrupole_coupling_size_MHz": 1.39, "highest_NQR_line_MHz": 0.368}, "O30": {"Vzz_1e21_V_per_m2": -4.12, "asymmetry": 0.52, "isotope": "17O", "quadrupole_coupling_size_MHz": 2.55, "highest_NQR_line_MHz": 0.73}, "O31": {"Vzz_1e21_V_per_m2": -4.05, "asymmetry": 0.52, "isotope": "17O", "quadrupole_coupling_size_MHz": 2.51, "highest_NQR_line_MHz": 0.718}, "O32": {"Vzz_1e21_V_per_m2": 3.35, "asymmetry": 0.62, "isotope": "17O", "quadrupole_coupling_size_MHz": 2.07, "highest_NQR_line_MHz": 0.583}, "O33": {"Vzz_1e21_V_per_m2": 2.41, "asymmetry": 0.54, "isotope": "17O", "quadrupole_coupling_size_MHz": 1.49, "highest_NQR_line_MHz": 0.426}, "O34": {"Vzz_1e21_V_per_m2": 3.99, "asymmetry": 0.2, "isotope": "17O", "quadrupole_coupling_size_MHz": 2.47, "highest_NQR_line_MHz": 0.735}, "O35": {"Vzz_1e21_V_per_m2": -2.26, "asymmetry": 0.95, "isotope": "17O", "quadrupole_coupling_size_MHz": 1.4, "highest_NQR_line_MHz": 0.374}, "O36": {"Vzz_1e21_V_per_m2": -2.44, "asymmetry": 0.69, "isotope": "17O", "quadrupole_coupling_size_MHz": 1.51, "highest_NQR_line_MHz": 0.421}, "O37": {"Vzz_1e21_V_per_m2": -2.86, "asymmetry": 0.27, "isotope": "17O", "quadrupole_coupling_size_MHz": 1.77, "highest_NQR_line_MHz": 0.523}, "O38": {"Vzz_1e21_V_per_m2": -2.77, "asymmetry": 0.33, "isotope": "17O", "quadrupole_coupling_size_MHz": 1.72, "highest_NQR_line_MHz": 0.504}, "O39": {"Vzz_1e21_V_per_m2": -2.62, "asymmetry": 0.87, "isotope": "17O", "quadrupole_coupling_size_MHz": 1.62, "highest_NQR_line_MHz": 0.438}, "O40": {"Vzz_1e21_V_per_m2": -2.58, "asymmetry": 0.87, "isotope": "17O", "quadrupole_coupling_size_MHz": 1.6, "highest_NQR_line_MHz": 0.431}, "O41": {"Vzz_1e21_V_per_m2": -1.37, "asymmetry": 0.45, "isotope": "17O", "quadrupole_coupling_size_MHz": 0.849, "highest_NQR_line_MHz": 0.245}, "O42": {"Vzz_1e21_V_per_m2": 2.29, "asymmetry": 0.53, "isotope": "17O", "quadrupole_coupling_size_MHz": 1.42, "highest_NQR_line_MHz": 0.405}, "O43": {"Vzz_1e21_V_per_m2": -2.18, "asymmetry": 0.14, "isotope": "17O", "quadrupole_coupling_size_MHz": 1.35, "highest_NQR_line_MHz": 0.402}, "O44": {"Vzz_1e21_V_per_m2": -1.99, "asymmetry": 0.1, "isotope": "17O", "quadrupole_coupling_size_MHz": 1.23, "highest_NQR_line_MHz": 0.368}, "O45": {"Vzz_1e21_V_per_m2": -1.44, "asymmetry": 0.25, "isotope": "17O", "quadrupole_coupling_size_MHz": 0.89, "highest_NQR_line_MHz": 0.264}, "O46": {"Vzz_1e21_V_per_m2": -2.1, "asymmetry": 0.35, "isotope": "17O", "quadrupole_coupling_size_MHz": 1.3, "highest_NQR_line_MHz": 0.381}, "O47": {"Vzz_1e21_V_per_m2": -1.17, "asymmetry": 0.81, "isotope": "17O", "quadrupole_coupling_size_MHz": 0.722, "highest_NQR_line_MHz": 0.197}, "O48": {"Vzz_1e21_V_per_m2": -2.8, "asymmetry": 0.85, "isotope": "17O", "quadrupole_coupling_size_MHz": 1.73, "highest_NQR_line_MHz": 0.469}}}, "structure": {"cell": {"a": 5.438, "b": 10.777, "c": 17.06, "alpha": 90.11, "beta": 80.94, "gamma": 89.98}, "sites": [["Ba", "1a", -0.0078, -0.0015, 0.0014], ["Bi", "1a", 0.088, 0.0048, 0.7449], ["Bi", "1a", 0.1002, 0.5088, 0.7423], ["Bi", "1a", 0.2031, 0.0143, 0.4614], ["Bi", "1a", 0.2086, 0.5132, 0.4608], ["Bi", "1a", 0.2955, 0.2599, 0.3078], ["Bi", "1a", 0.2938, 0.7606, 0.3098], ["Bi", "1a", 0.4439, 0.7427, 0.0196], ["Bi", "1a", 0.4472, 0.2393, 0.0188], ["Bi", "1a", 0.5956, 0.2483, 0.7453], ["Bi", "1a", 0.5959, 0.7547, 0.746], ["Bi", "1a", 0.7037, 0.741, 0.4619], ["Bi", "1a", 0.7081, 0.2426, 0.46], ["Bi", "1a", 0.7934, 0.9942, 0.3097], ["Bi", "1a", 0.7967, 0.4943, 0.3083], ["Bi", "1a", 0.9464, 0.508, 0.0154], ["Ti", "1a", 0.0738, 0.2593, 0.8742], ["Ti", "1a", 0.0746, 0.7549, 0.8669], ["Ti", "1a", 0.2035, 0.2546, 0.6198], ["Ti", "1a", 0.2003, 0.7584, 0.6218], ["Ti", "1a", 0.4268, 0.4976, 0.1384], ["Ti", "1a", 0.4311, 0.9994, 0.1422], ["Ti", "1a", 0.5652, 0.0018, 0.8711], ["Ti", "1a", 0.5806, 0.4959, 0.8696], ["Ti", "1a", 0.6951, 0.0013, 0.6217], ["Ti", "1a", 0.707, 0.4966, 0.6214], ["Ti", "1a", 0.9207, 0.759, 0.1421], ["Ti", "1a", 0.9216, 0.2512, 0.1384], ["O", "1a", 0.0145, 0.9025, 0.6226], ["O", "1a", 0.0272, 0.4061, 0.6225], ["O", "1a", 0.0262, 0.1314, 0.3806], ["O", "1a", 0.0244, 0.8821, 0.3823], ["O", "1a", 0.0281, 0.6309, 0.3815], ["O", "1a", 0.0256, 0.3815, 0.3806], ["O", "1a", 0.0628, 0.7233, 0.9785], ["O", "1a", 0.0653, 0.2379, 0.9837], ["O", "1a", 0.1779, 0.3003, 0.753], ["O", "1a", 0.1831, 0.7912, 0.7488], ["O", "1a", 0.197, 0.8753, 0.1094], ["O", "1a", 0.202, 0.3805, 0.1043], ["O", "1a", 0.2076, 0.1356, 0.1159], ["O", "1a", 0.2149, 0.6334, 0.1126], ["O", "1a", 0.2639, 0.2228, 0.5155], ["O", "1a", 0.2688, 0.7176, 0.5178], ["O", "1a", 0.3257, 0.1125, 0.8451], ["O", "1a", 0.3367, 0.6051, 0.8389], ["O", "1a", 0.386, 0.8533, 0.8762], ["O", "1a", 0.3749, 0.9889, 0.2447], ["O", "1a", 0.3818, 0.4851, 0.2407], ["O", "1a", 0.4028, 0.3529, 0.8788], ["O", "1a", 0.423, 0.1132, 0.6538], ["O", "1a", 0.4263, 0.6063, 0.6585], ["O", "1a", 0.5237, 0.3503, 0.6243], ["O", "1a", 0.5184, 0.8507, 0.6219], ["O", "1a", 0.5072, 0.033, 0.9799], ["O", "1a", 0.5269, 0.1242, 0.3809], ["O", "1a", 0.5275, 0.6233, 0.3812], ["O", "1a", 0.5238, 0.8732, 0.3825], ["O", "1a", 0.5258, 0.3735, 0.3802], ["O", "1a", 0.5561, 0.5407, 0.9798], ["O", "1a", 0.6751, 0.9716, 0.7486], ["O", "1a", 0.6972, 0.4599, 0.7513], ["O", "1a", 0.6864, 0.8733, 0.1135], ["O", "1a", 0.69, 0.1286, 0.1194], ["O", "1a", 0.7046, 0.3804, 0.1014], ["O", "1a", 0.7154, 0.6221, 0.1119], ["O", "1a", 0.7641, 0.535, 0.5177], ["O", "1a", 0.7666, 0.0371, 0.5171], ["O", "1a", 0.8331, 0.1447, 0.8526], ["O", "1a", 0.8433, 0.6398, 0.8404], ["O", "1a", 0.8776, 0.8934, 0.8735], ["O", "1a", 0.8786, 0.7647, 0.2447], ["O", "1a", 0.8945, 0.4056, 0.8841], ["O", "1a", 0.8799, 0.2704, 0.2407], ["O", "1a", 0.9293, 0.1464, 0.6541], ["O", "1a", 0.9316, 0.6417, 0.6566]], "relaxed_in": "r²SCAN", "starting_structure": "a guess, made by putting other elements into another crystal's structure, and relaxing or resizing it with learned potentials"}, "ground_state": {"method": "r²SCAN", "program": "dft", "energy_above_hull_meV_per_atom": 11, "magnetic_order": "antiferromagnetic", "kind_of_order_is_decided_in_this_method": false}, "notes_on_the_results": {"notes": ["By Löwdin's projections, Bi13's p orbital along the axis of Vzz holds 0.63 electrons, and the two across it 0.51 each on average; Bi14's p orbital along the axis of Vzz holds 0.63 electrons, and the two across it 0.51 each on average; Bi6's p orbital along the axis of Vzz holds 0.63 electrons, and the two across it 0.51 each on average. These counts move charge from anions to cations, so they compare only between sites with like neighbours, and to about 0.03 electron. In our tests an imbalance of under 0.2 electron followed the gradient poorly.", "Where the asymmetry is near 1, Vzz's sign and axis say little.", "The remaining notes are on the crystal's structure and ground state.", "The magnetic order is undecided, since the lowest states are too close to rank with confidence.", "The gap depends on the order: in r²SCAN and on the same k-points, another state, with a net moment of 1.0 μB per formula unit, has a gap that is 0.08 eV narrower.", "The ground state's band edges weren't searched for again with spin–orbit coupling, so its gap with that may be too wide.", "In r²SCAN, a gap as narrow as this crystal's is often half the real one, or less."]}, "run_times": {"this_property": ["r²SCAN single point with electric field gradients (152 atoms, 21 k-points, spin-polarised, 800 eV cutoff): 43 min on 32 vCPUs (AMD EPYC).", "r²SCAN single point (152 atoms, 21 k-points, spin-polarised): 2.3 h on 16 vCPUs (Intel Xeon).", "Together these used 60 vCPU-hours."]}}